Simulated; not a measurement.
{"formula": "Cu2GeSe3", "space_group": "Cc", "property": "effective masses", "method": {"name": "HSE06 with spin–orbit coupling and without phonons, as the bare bands' conductivity masses, averaged over each edge's carriers at 300 K", "program": "dft"}, "notes": ["Coordinates of k are in the reciprocal axes of the conventional cell.", "The remaining notes are on the crystal's structure and ground state.", "r²SCAN puts Cu's and Ag's filled d levels too high, so such a compound's gap is typically 0.6 to 1.1 eV too narrow, and can close."], "caution": "Some of these results are doubtful; see the notes after them.", "values": {"electron_mass_mₑ": 0.095, "electron_mass_in_the_lightest_direction_mₑ": 0.075, "electron_mass_in_the_heaviest_direction_mₑ": 0.11, "electron_density_of_states_mass_mₑ": 0.087, "effective_density_of_conduction_states_at_300_K_per_cm3": 6.4e+17, "hole_mass_mₑ": 0.39, "hole_mass_in_the_lightest_direction_mₑ": 0.16, "hole_mass_in_the_heaviest_direction_mₑ": 1.5, "hole_density_of_states_mass_mₑ": 0.59, "effective_density_of_valence_states_at_300_K_per_cm3": 1.1e+19}, "measured": ["Measured on Cu2GeSe3 (Imm2): hole mass 0.4 m_e."], "structure": {"cell": {"a": 6.785, "b": 11.821, "c": 6.826, "beta": 109.16}, "sites": [["Cu", "4a", 0, 0.0842, 0], ["Cu", "4a", 0.0121, 0.2522, 0.503], ["Ge", "4a", 0.023, 0.4129, 0.0198], ["Se", "4a", 0.3799, 0.0847, 0.1315], ["Se", "4a", 0.3855, 0.2498, 0.6325], ["Se", "4a", 0.3933, 0.415, 0.1281]], "relaxed_in": "r²SCAN", "starting_structure": "a measured one from the Crystallography Open Database"}, "ground_state": {"method": "r²SCAN", "program": "dft", "energy_above_hull_meV_per_atom": 12, "magnetic_order": "none"}, "notes_on_the_results": {"notes": ["Electrons at 300 K, from the DFT code's levels in HSE06, with spin–orbit coupling. The sums are on a k-mesh of 66,528 points, which is filled where there are carriers. HSE06's levels were found at 172 distinct points, and give a gap of 0.42 eV. The electrons lie in one valley at Γ. Another minimum is 0.30 eV further from the gap, in two valleys near k = (0.33, 1, −0.34).", "Over all their valleys, the conductivity mass is 0.075 mₑ at 8° from c, 0.11 along b and 0.11 at 8° from the normal to the bc plane, with a harmonic mean of 0.095. The density-of-states mass is 0.087 mₑ, and so the complexity factor is 0.9, which is that mass over the conductivity mass's harmonic mean in all three directions, both unrounded, to the power 3/2. Among the calculated states within 0.1 eV of the edge, the next band lies at least 0.70 eV higher at the same wavevector.", "The least direct gap is only 0.43 eV. Light masses often go nearly as that gap, and then share HSE06's error in it. Their mean at 300 K can be well above the mass at the edge itself.", "Holes at 300 K, from the DFT code's levels in HSE06, with spin–orbit coupling. The sums are on a k-mesh of 13,824 points, which is filled where there are carriers. HSE06's levels were found at 614 distinct points, and give a gap of 0.41 eV. The holes lie in one valley at Γ.", "Over all their valleys, the conductivity mass is 0.16 mₑ at 6° from the normal to the ab plane, 1.20 along b and 1.46 at 6° from a, with a harmonic mean of 0.39. The density-of-states mass is 0.59 mₑ, and so the complexity factor is 1.8, which is that mass over the conductivity mass's harmonic mean in all three directions, both unrounded, to the power 3/2. Among the calculated states within 0.1 eV of the edge, the next band lies at least 0.07 eV lower at the same wavevector.", "The edge itself lies off its valley's centre, 0.01 eV nearer the gap, where the first two levels part. The distance to the next band is taken from their mean."], "on_the_method": {"known_error": "We have no test on so narrow a gap, and in our tests on 15 crystals without moments and with gaps over 1 eV, HSE06's electron masses were typically 10% from the measured ones, while holes' are less sure."}}, "run_times": {"this_property": ["HSE06 single point with band energies, 2 runs (12 atoms, 4×4×4 k-mesh): 3.7 min (bands at 5 k-points) and 4.5 min (bands at 4 k-points) on 16 vCPUs (AMD EPYC).", "HSE06 single point (12 atoms, 4×4×4 k-mesh): 2.5 min on 16 vCPUs (AMD EPYC).", "r²SCAN single point with band energies, 4 runs (12 atoms, 3×3×3 k-mesh): from 45 s (bands at 45 k-points) to 74 s (bands at 46 k-points) on 4 vCPUs, summing to 3.5 min.", "r²SCAN+SOC single point with band energies, 6 runs (12 atoms, 3×3×3 k-mesh): from 33 s to 71 s (both of those: bands at 30 k-points) on 32 vCPUs, summing to 4.7 min.", "HSE06+SOC single point with band energies, 112 runs (12 atoms, 3×3×3 k-mesh): from 3.4 min (bands at 2 k-points) to 25 min (bands at 8 k-points) on 32 vCPUs, summing to 17 h.", "Together these used 535 vCPU-hours."]}}